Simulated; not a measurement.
{"formula": "Rb3P2Cl9", "space_group": "P-3m1", "property": "relaxed structure and formation energy", "method": {"name": "r²SCAN+rVV10", "program": "dft"}, "notes": ["A learned potential took the relaxation's first steps, and DFT finished it. No distortion of lower symmetry was looked for, except any that an order of spins or orbitals brings, so the crystal may be unstable against one.", "The hull is built from a list of measured and predicted phases of these elements, in the same method. Most of those were relaxed by a learned potential and then loosely by DFT, which in a few left the potential's cell as it was.", "A label such as Rb1 counts that element's sites, in the structure's order.", "The formation energy is relative to bcc Rb, black P (measured enthalpies usually start from red P or else from white P, which lies higher) and Cl₂ molecules.", "Our list of phases has no other structure of this formula, so none was compared.", "The gap of a halide in r²SCAN+rVV10 is typically 25 to 35% too narrow, by our tests."], "structure": {"cell": {"a": 7.062, "c": 8.585}, "sites": [["Rb", "1a", 0, 0, 0], ["Rb", "2d", "1/3", "2/3", 0.3143], ["P", "2d", "1/3", "2/3", 0.8072], ["Cl", "3e", 0.5, 0, 0], ["Cl", "6i", 0.1799, 0.8201, 0.6671]], "relaxed_in": "r²SCAN+rVV10", "before_relaxation": {"source": "a guess, made by putting other elements into a structure that a learned potential had relaxed, and scaling its cell", "space_group": "P-3m1", "cell": {"a": 7.357, "c": 8.967}, "sites": [["Rb", "1a", 0, 0, 0], ["Rb", "2d", "1/3", "2/3", 0.3158], ["P", "2d", "1/3", "2/3", 0.8147], ["Cl", "3e", 0.5, 0, 0], ["Cl", "6i", 0.1796, 0.8204, 0.6724]]}}, "values": {"formation_energy_eV_per_atom": -1.471, "energy_above_hull_meV_per_atom": 7, "cohesive_energy_eV_per_atom": 3.0, "band_gap_eV": 1.97, "gap_is_direct": false, "least_direct_gap_eV": 2.02, "density_g_per_cm3": 2.85, "volume_Å3_per_atom": 26.49, "magnetic_order": "none", "dimensions_of_bonding": 3, "is_polar": false, "nearest_neighbours_Å": {"P–Cl": 2.23, "Rb–Cl": 3.38}, "neighbours": {"Rb1": "12 Cl (6 at 3.53 and 6 at 3.61 Å) [RbCl₁₂ cuboctahedron]", "Rb2": "12 Cl (3 at 3.38, 6 at 3.54 and 3 at 3.56 Å) [RbCl₁₂ cuboctahedron]", "P": "6 Cl (3 at 2.23 and 3 at 2.63 Å)", "Cl1": "2 P at 2.63 Å (180° apart) and 4 Rb (2 at 3.38 and 2 at 3.53 Å)", "Cl2": "1 P at 2.23 Å and 4 Rb (2 at 3.54, 1 at 3.56 and 1 at 3.61 Å)"}, "lowest_mixture_of_other_formulas": [{"formula": "PCl3", "space_group": "P2_12_12_1", "share_of_atoms": 0.571, "formation_energy_eV_per_atom": -0.875, "structure_is_by_analogy": true}, {"formula": "RbCl", "space_group": "Pm-3m", "share_of_atoms": 0.429, "formation_energy_eV_per_atom": -2.282, "structure_is_from": "the Materials Project"}], "energy_above_that_mixture_meV_per_atom": 7}, "notes_on_the_results": {"notes": ["Through its 6 Cl, P shares corners with 3 P (P–Cl–P 180°). That count leaves out Rb.", "The RbCl in the mixture lies 5 meV per atom below its usual form, which is in space group Fm-3m (COD 9009736).", "No moments survive from a start with parallel spins.", "The band gap is indirect, from Γ to a point near k = (0, 0.23, 0.37). The least direct gap lies at Γ. Here k is in the reciprocal axes of the conventional cell."], "on_the_method": {"known_error": "On compounds with a large volume per atom in our tests, it missed measured formation enthalpies by 0.06 eV per atom and volumes by 1.7% on average. Its competing phases and elements may have used any of our builds. Put on one zero, their energies agreed within 0.13 meV per atom in nine of ten, but about one magnetic run in fifty ended in another state."}}, "run_times": {"relaxation_and_ground_state": ["The learned potential PET-MAD, first guess at the structure, which DFT may not use (14 atoms): 10 s on 4 vCPUs (AMD EPYC).", "r²SCAN+rVV10 single point, 2 runs (14 atoms): 12 s (36 k-points, spin-polarised) and 15 s (135 k-points) on 4 vCPUs (Intel Xeon).", "r²SCAN+rVV10 relaxation (14 atoms, 36 k-points, 6 steps): 5 s on 16 vCPUs (AMD EPYC).", "r²SCAN+rVV10 single point with band energies (14 atoms, 36 k-points, bands at 24 k-points): 5 s on 16 vCPUs (Intel Xeon).", "r²SCAN+rVV10 single point with band energies, 2 runs (14 atoms, 36 k-points): 13 s (bands at 11 k-points) and 14 s (bands at 17 k-points) on 4 vCPUs (Intel Xeon).", "Together these used 6.9 vCPU-minutes."]}}